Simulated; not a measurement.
{"formula": "Li2MoF6", "space_group": "P4_2/mnm", "property": "effective masses", "method": {"name": "r²SCAN+U without spin–orbit coupling or phonons, as the bare bands' conductivity masses, averaged over each edge's carriers at 300 K", "program": "The DFT code and BoltzTraP2 26.3.1"}, "notes": ["A carrier's mass is the harmonic mean over directions.", "The distance to the next band is the least at one k-point, among the states within 0.1 eV of the edge.", "A density-of-states mass is that of one band with both spins which would hold as many carriers.", "The moments are held in their order, which a real crystal may have lost at 300 K. Another order, even of nearly the same energy, can halve or double a heavy mass.", "Values are capped at 50 mₑ. A heavier mass is only rough, and the interpolation's noise can make it far too light.", "These masses can depend strongly on the U, and with the same U two codes differed by a quarter in one of our tests. Real carriers in such a crystal may hop as small polarons, which are left out.", "The remaining notes are on the crystal's structure and ground state.", "The gap in r²SCAN+U may be too narrow, but a U on Mo or W can also open a gap in a crystal that is really a metal.", "r²SCAN+U can choose the wrong magnetic order, or give one to a crystal that really has none."], "caution": "Some of these results are doubtful; see the notes after them.", "structure": {"cell": {"a": 4.644, "c": 9.221}, "sites": [["Li", "4e", 0, 0, 0.3356], ["Mo", "2a", 0, 0, 0], ["F", "4f", 0.2971, 0.2971, 0], ["F", "8j", 0.3051, 0.3051, 0.3367]], "relaxed_in": "r²SCAN+U (U = 2.7 eV on Mo)", "starting_structure": "a measured one from the Crystallography Open Database"}, "values": {"electron_mass_mₑ": 16, "electron_masses_by_direction_mₑ": {"in the ab plane": 11, "along c": "over 50"}, "electron_density_of_states_mass_mₑ": 12, "effective_density_of_conduction_states_at_300_K_per_cm3": 1e+21, "conduction_bottom_at": "M", "distance_to_the_next_conduction_band_of_its_spin_eV": 0.0, "distance_to_the_conduction_bottom_of_the_other_spin_eV": 1.16, "hole_mass_mₑ": 10, "hole_masses_by_direction_mₑ": {"in the ab plane": 13, "along c": 7.4}, "hole_density_of_states_mass_mₑ": 5.5, "effective_density_of_valence_states_at_300_K_per_cm3": 3.2e+20, "valence_top_at": "Γ", "distance_to_the_next_valence_band_of_its_spin_eV": 0.0, "distance_to_the_valence_top_of_the_other_spin_eV": 2.72}, "ground_state": {"method": "r²SCAN+U", "program": "dft", "energy_above_hull_meV_per_atom": 0, "magnetic_order": "ferromagnetic", "kind_of_order_is_decided_in_this_method": false}, "notes_on_the_results": {"notes": ["Electrons, whose edge lies at M: 11.0 mₑ in the ab plane and 4000 along c, with a harmonic mean of 16.4. Their density-of-states mass, that of one band with both spins which would hold as many carriers as all their valleys do, is 11.9 mₑ. Two bands of one spin meet at the edge. The other spin's edge lies about 1.16 eV higher.", "The remaining notes are on the crystal's structure and ground state.", "The magnetic order is undecided, since the lowest states are too close to rank with confidence.", "The gap depends on the order: in r²SCAN+U and on the same k-points, another state, with opposed spins and no net moment, has a gap that is 0.08 eV wider."], "on_the_method": {"known_error": "We have no test on magnets or on bands as narrow as its electrons' and holes', whose masses depend strongly on the functional and the U, and whose real carriers often hop as small polarons."}}, "run_times": {"this_property": ["r²SCAN+U single point with band energies, 4 runs (18 atoms, 192 k-points, spin-polarised): from 11 s (bands at 40 k-points) to 28 s (bands at 320 k-points) on 16 vCPUs (AMD EPYC), summing to 80 s.", "BoltzTraP2, band interpolation and Boltzmann transport (18 atoms, 6 bands, 107 irreducible k-points): 4 s on 4 vCPUs (Intel Xeon).", "Together these used 22 vCPU-minutes."]}}